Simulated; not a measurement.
{"formula": "CaSbS2I", "space_group": "C2/m", "property": "band gap", "method": {"name": "HSE06, without phonons or spin–orbit coupling, but for the values that name the coupling", "program": "dft", "known_error": "In our tests on 150 semiconductors to which it gave 1 to 4 eV, HSE06 missed the measured gap by 0.3 eV on average, and was up to about 1 eV too narrow in ionic ones."}, "notes": ["HSE06's band edges were sought on its k-mesh, at points where the ground state's bands lie at or near their edges, and where its own levels pointed to a narrower gap. So a place that symmetry doesn't fix is usually taken from those bands, and is only rough.", "The change that spin–orbit coupling makes to the gap is from HSE06 made self-consistent with it.", "In our tests on 16 gaps under 4 eV, HSE06 with the coupling was 0.2 eV narrower than measured on average, and it can be 1 eV narrower in an ionic crystal.", "Coordinates of k are in the reciprocal axes of the conventional cell."], "structure": {"cell": {"a": 13.618, "b": 4.057, "c": 10.27, "beta": 94.11}, "sites": [["Ca", "2a", 0, 0, 0], ["Ca", "2c", 0, 0, 0.5], ["Sb", "4i", 0.293, 0, 0.1758], ["S", "4i", 0.0901, 0, 0.7614], ["S", "4i", 0.3526, 0, 0.9546], ["I", "4i", 0.359, 0, 0.5991]], "relaxed_in": "r²SCAN+rVV10", "starting_structure": "a calculated one, made by putting other elements into a structure from the Materials Project or the Crystallography Open Database and relaxing it with the learned potential PET-OMat"}, "values": {"band_gap_eV": 1.9, "gap_type": "indirect, but nearly direct", "valence_top_at": "near k = (0.34, 0, 0.25)", "conduction_bottom_at": "near k = (0.55, 0, 0.04)", "least_direct_gap_eV": 1.92, "least_direct_gap_at": "near k = (0.46, 0, 0.16)", "band_gap_with_spin_orbit_eV": 1.64, "gap_type_with_spin_orbit": "indirect", "least_direct_gap_with_spin_orbit_eV": 1.69}, "ground_state": {"method": "r²SCAN+rVV10", "program": "dft", "energy_above_hull_meV_per_atom": 25, "band_gap_eV": 1.44, "band_gap_with_spin_orbit_eV": 1.2, "magnetic_order": "none"}, "notes_on_the_results": {"notes": ["At their nearest, the two edges' k-points lie 0.15 Å⁻¹ apart."]}, "run_times": {"this_property": ["HSE06 single point with band energies (10 atoms, 60 k-points, bands at 6 k-points): 37 s on 16 vCPUs (AMD EPYC).", "HSE06 single point with band energies (10 atoms, 15 k-points, bands at 4 k-points): 7 s on 16 vCPUs (AMD EPYC).", "HSE06+SOC single point with band energies (10 atoms, 15 k-points, bands at 4 k-points): 74 s on 16 vCPUs (Intel Xeon).", "Together these used 31 vCPU-minutes."]}}